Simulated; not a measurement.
{"material": "amorphous Ta₈₀Hf₁₄Al₆ oxide", "nominal_atomic_percent": {"Al": 1.78, "Hf": 4.15, "O": 70.33, "Ta": 23.74}, "how_its_cells_were_made": "The learned potential PET-MAD-S 1.6 cooled 6 melts of about 100 atoms (starting temperature 4100 to 4400 K) at 91 to 96 K/ps, with its pressure corrected to DFT's, to 45% of their starting temperature, and then to 300 K in a few ps. VASP, in r²SCAN+rVV10 without spin, then relaxed each glass's atoms and volume at 0 K. Springs kept the hot anions from pairing. So fast a quench leaves more disorder than a real glass has, and the composition may really crystallise or unmix.", "cell": "Number 6 of 6. One cell's values scatter about the glass's.", "atoms_in_the_cell": {"Al": 2, "Hf": 4, "O": 71, "Ta": 24}, "structure": {"method": "A learned potential's quench, last relaxed in r²SCAN+rVV10 by our DFT code.", "cubic_cell_side_angstrom": 11.293, "positions_angstrom": {"Al": [[1.24, 2.05, 6.32], [6.26, 5.22, 9.45]], "Hf": [[4.73, 9.31, 3.35], [2.55, 4.79, 5.06], [1.06, 8.37, 8.64], [3.8, 3.98, 7.95]], "O": [[8.2, 3.97, 0.94], [4.29, 11.1, 11.11], [2.11, 2.51, 0.72], [1.43, 6.91, 10.28], [6.75, 3.34, 5.75], [4.74, 3.93, 1.0], [2.91, 8.82, 2.57], [5.12, 8.08, 7.09], [9.85, 5.88, 10.68], [1.05, 9.66, 4.22], [9.02, 1.5, 5.73], [6.5, 10.23, 7.01], [6.45, 1.45, 0.62], [5.58, 8.92, 1.35], [2.61, 4.76, 2.93], [2.56, 3.46, 9.4], [5.86, 4.7, 7.7], [6.67, 3.23, 2.96], [5.51, 0.96, 5.31], [6.26, 8.86, 4.54], [4.02, 2.15, 3.1], [2.86, 6.79, 4.58], [2.26, 10.13, 7.94], [7.91, 7.92, 0.9], [3.42, 5.66, 6.69], [2.93, 7.42, 8.36], [9.53, 5.67, 6.74], [9.41, 0.56, 9.07], [11.27, 4.31, 9.08], [7.2, 5.92, 2.58], [7.29, 1.38, 7.76], [7.86, 5.65, 8.7], [4.38, 3.97, 4.9], [2.59, 9.05, 10.3], [4.54, 2.15, 7.75], [9.94, 5.57, 2.95], [5.18, 11.07, 2.58], [6.4, 3.53, 10.03], [2.3, 3.42, 6.59], [3.52, 6.64, 0.72], [4.87, 7.11, 2.84], [4.35, 5.47, 9.49], [10.93, 2.07, 10.65], [11.16, 1.87, 7.41], [0.53, 4.88, 5.09], [10.1, 11.14, 3.67], [4.71, 10.84, 8.51], [10.22, 10.81, 0.51], [6.78, 10.21, 10.32], [7.16, 6.55, 5.98], [11.17, 10.33, 6.29], [9.43, 2.73, 2.93], [1.56, 8.2, 6.58], [7.52, 8.31, 8.18], [6.28, 5.93, 11.16], [2.27, 0.68, 6.0], [7.76, 10.53, 1.52], [3.54, 9.31, 5.27], [0.47, 2.17, 4.71], [10.76, 7.53, 4.93], [8.8, 9.12, 5.67], [0.69, 4.67, 0.42], [10.82, 7.11, 8.42], [11.25, 9.83, 9.36], [1.59, 0.55, 10.05], [1.05, 6.85, 1.98], [9.64, 8.79, 2.97], [5.08, 8.13, 9.93], [8.88, 3.58, 7.85], [8.57, 4.6, 4.8], [10.54, 8.22, 0.37]], "Ta": [[10.25, 5.77, 4.92], [2.87, 7.01, 2.57], [10.5, 9.44, 4.66], [3.06, 10.74, 9.71], [5.68, 0.77, 7.19], [8.42, 4.45, 2.8], [10.09, 1.59, 4.21], [5.58, 2.68, 4.42], [6.5, 3.27, 0.53], [9.87, 5.56, 8.81], [6.15, 9.32, 8.85], [3.43, 7.6, 6.44], [10.88, 0.15, 10.21], [3.56, 7.06, 10.17], [7.55, 4.85, 6.72], [9.19, 9.29, 1.29], [7.13, 8.49, 6.15], [1.0, 3.33, 10.47], [5.97, 10.85, 0.86], [0.14, 6.58, 0.32], [9.28, 1.78, 7.62], [3.26, 3.3, 1.91], [6.3, 7.05, 1.35], [1.81, 10.19, 5.94]]}}, "density": {"method": "The volume that VASP's r²SCAN+rVV10 gave after the learned potential's quench.", "known_error": "It was 4% from the measured density (root mean square) in 45 oxide glasses and dense films.", "g_per_cm3": 7.2}, "thermal_conductivity": {"method": "Calculated by the harmonic theory of Allen and Feldman, in r²SCAN+rVV10 without spin, by our plane-wave PAW DFT code. That relaxed the cell's atoms again at its volume, to 0.003 eV/Å, and found its force constants by perturbation theory, at 500 eV and Γ. They were interpolated to 4×4×4 wavevectors, with the long-ranged forces of the Born charges. A mode's diffusivity sums its couplings to the others by the heat flux, and we gave that sum's delta function a Gaussian's standard deviation of 1.1 meV, which is four spacings of the lower half of the modes. The modes have Bose–Einstein statistics, and the structure is frozen at every temperature. Anharmonicity, the long free paths of sound waves, any electrons' heat and a film's interfaces are left out.", "known_error": "It usually reads low, and it failed its check on films. For about 55 bulk oxide glasses at room temperature, it gave a median 0.8 of the measured value, and 0.65 to 1.1 for eight in ten. About a quarter of those were measured as diffusivities, which we multiplied by our own heat capacities. For 19 oxide and nitride films the median was 0.8 too, but that range was 0.5 to 1.6, and it predicted the changes between one laboratory's films no better than assuming none. In–Zn and In–Ga–Zn oxides read 0.45 to 0.75, and no oxide of Hf or Zr could be checked. Other temperatures are nearly unchecked, and the cold values can be much lower still, as Si₃N₄'s was at 100 K.", "at_300_k_w_per_m_k": 0.632, "along_x_y_and_z_at_300_k_w_per_m_k": [0.65, 0.667, 0.58], "by_temperature_w_per_m_k": {"100 K": 0.345, "150 K": 0.454, "200 K": 0.531, "250 K": 0.589, "300 K": 0.632, "400 K": 0.691, "500 K": 0.726, "600 K": 0.748}}, "dielectric_response": {"method": "Perturbation theory in r²SCAN+rVV10 by our DFT code, on a shifted 2×2×2 mesh, with the ions' part from the harmonic modes at Γ. One soft mode can dominate that part in a cell.", "known_error": "These weren't themselves checked against measurements. In 356 oxide cells both constants were a median 2% above those of a method in VASP, whose static constant erred by about 25% against measured oxides. That one was 1.6 to 1.8 times too high for five of nine films with much La or Zr, and only 0.4 to 0.6 of the four highest measured constants, those of Nb₂O₅, SrTa₂O₆, LaLuO₃ and a bismuth borate.", "electronic_dielectric_constant": 3.99, "static_dielectric_constant": 15.2, "mean_born_charges_e": {"Al": 3.29, "Hf": 5.16, "O": -2.38, "Ta": 5.91}}, "run_times": ["r²SCAN+rVV10 relaxation, perturbation theory with a field and Allen–Feldman sums in our DFT code (101 atoms): 707 s on 16 vCPUs (AMD EPYC)."]}